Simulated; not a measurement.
{"material": "amorphous TiO₂ on Si", "family": "amorphous insulators on silicon, germanium and other cubic channels", "design": {"channel": "Si", "host": "Ti", "guest": null, "share": 0.4, "nitrogen": 0}, "what": "one periodic stack of amorphous TiO₂ and Si(001), with two interfaces", "formula": "Ti38O92Si88", "method": "A stack is periodic, with two abrupt interfaces on Si(001), and has no native oxide, interlayer, hydrogen or fixed charge. The insulator has just enough extra anions to take the electrons of the faces' cut bonds. The insulator was melted and quenched between the faces by the learned potential PET-MAD, with every mass set to 25 u, under restraints that keep the channel whole, its back bonds free of anions, the anions apart and the film unpolarised. Then r²SCAN relaxed it for up to about eight steps at one k-point, with the channel's inner planes held, and lined up the two sides by the potentials at their atoms. The insulator's edges are medians over 6 cells of the glass alone, which PET-MAD quenched and r²SCAN relaxed. They are from PBE0 with 1/ε∞ of exact exchange, in one snapshot of PET-MAD's zero-point and 300 K vibrations. The channel's edges are HSE06's at r²SCAN's lattice, with the valence edge raised as spin–orbit coupling raises r²SCAN's. The code is our DFT code, but for the channel's lattice and spin–orbit shift and the glass's ε∞, which are VASP's.", "check_against_measurements": {"summary": "This method failed its check, against internal photoemission from one group on 12 channels and photoemission from seven groups on silicon. Between channels, a change in the insulator's conduction edge over the channel's valence edge was 0.68 eV off (root mean square), where 0.5 was allowed and predicting no change gives 0.70. A change of insulator was 0.69 eV off for electrons, against 0.64, and 0.87 for holes, against 0.92. Without silica, both were about twice as far off as predicting no change. Against internal photoemission, the conduction edges of insulators other than silica lay 0.5 eV too low on silicon, on average, and 0.5 eV too high on germanium. Barriers for holes were 0.7 eV too high on average, and Al₂O₃'s and HfO₂'s on silicon 0.9 to 2.3 eV too high. Nine of the alloy channels weren't compared, SiGe among them. The channel's gap, which the barrier for electrons subtracts, is unchecked, as are the density, the permittivity and the bonds.", "properties": {}}, "caveats": ["The potential feels no long-range field, and it sets where the ions near the interface end up, and so the interface's dipole. Melting eight pairs again in r²SCAN moved their mean barriers by up to 0.7 eV, and the standard errors leave that out.", "A stack has a gap if r²SCAN gives it over 0.3 eV at its one k-point. The others are averaged in, and the mean is unsound if they are the majority.", "By our own rule, a cell is partly crystallised if its cations' strongest Bragg peak is over half a perfect crystal's. Glassy ones have 0.15 to 0.4 of it, and some lie between.", "The hybrid's gaps of these glasses can miss those of real films by about 2 eV either way. Silica's is 9.9 eV against a measured 8.9 (Afanas'ev and Stesmans, 2000)."], "against_photoemission": "In this design's mean, the barrier for holes is 1.27 eV above one group's measured value.", "this_stack": {"electron_barrier_ev": 0.298, "hole_barrier_ev": null, "r2scan_gap_at_one_k_point_ev": 0.578}, "mean_of_all_stacks": {"electron_barrier_ev": null, "hole_barrier_ev": null, "percent_with_a_gap": 20.0}, "partly_crystallised": false, "strongest_bragg_peak_of_the_cations": 0.21, "mean_atom_of_the_channel_faces": {"bonds_to_insulator_anions": 2.0, "bonds_to_insulator_cations": 0.0, "bonds_along_the_face": 0.0, "share_with_under_four_bonds": 0.0}, "largest_force_left_ev_angstrom": 0.395, "quench_ps": 14.1, "structure_from_learned_potential": {"lattice_angstrom": [[10.88, 0.0, 0.0], [0.0, 10.88, 0.0], [0.0, 0.0, 30.029]], "sites_fractional": [["Si", 0.9639, 0.9743, 0.4533], ["Si", 0.2664, 0.2763, 0.4591], ["Si", 0.0077, 0.516, 0.4528], ["Si", 0.2173, 0.7229, 0.4577], ["Si", 0.5121, 0.0117, 0.4516], ["Si", 0.7123, 0.2247, 0.4558], ["Si", 0.4807, 0.4808, 0.4551], ["Si", 0.7619, 0.7651, 0.4436], ["Si", 0.1192, 0.37, 0.4111], ["Si", 0.3669, 0.1269, 0.4112], ["Si", 0.1195, 0.8725, 0.4113], ["Si", 0.3718, 0.6278, 0.412], ["Si", 0.6197, 0.3731, 0.4087], ["Si", 0.8668, 0.1271, 0.4104], ["Si", 0.6167, 0.8761, 0.404], ["Si", 0.8783, 0.6242, 0.4031], ["Si", 0.9968, 0.2476, 0.3644], ["Si", 0.2467, 0.9985, 0.3652], ["Si", 0.0031, 0.7522, 0.361], ["Si", 0.2474, 0.4989, 0.365], ["Si", 0.495, 0.2474, 0.3632], ["Si", 0.7494, 0.001, 0.362], ["Si", 0.4934, 0.7459, 0.3626], ["Si", 0.7473, 0.496, 0.3627], ["Si", 0.125, 0.125, 0.317], ["Si", 0.375, 0.375, 0.317], ["Si", 0.125, 0.625, 0.317], ["Si", 0.375, 0.875, 0.317], ["Si", 0.625, 0.125, 0.317], ["Si", 0.875, 0.375, 0.317], ["Si", 0.625, 0.625, 0.317], ["Si", 0.875, 0.875, 0.317], ["Si", 0.0, 0.0, 0.2717], ["Si", 0.25, 0.25, 0.2717], ["Si", 0.0, 0.5, 0.2717], ["Si", 0.25, 0.75, 0.2717], ["Si", 0.5, 0.0, 0.2717], ["Si", 0.75, 0.25, 0.2717], ["Si", 0.5, 0.5, 0.2717], ["Si", 0.75, 0.75, 0.2717], ["Si", 0.125, 0.375, 0.2264], ["Si", 0.375, 0.125, 0.2264], ["Si", 0.125, 0.875, 0.2264], ["Si", 0.375, 0.625, 0.2264], ["Si", 0.625, 0.375, 0.2264], ["Si", 0.875, 0.125, 0.2264], ["Si", 0.625, 0.875, 0.2264], ["Si", 0.875, 0.625, 0.2264], ["Si", 0.0, 0.25, 0.1812], ["Si", 0.25, 0.0, 0.1812], ["Si", 0.0, 0.75, 0.1812], ["Si", 0.25, 0.5, 0.1812], ["Si", 0.5, 0.25, 0.1812], ["Si", 0.75, 0.0, 0.1812], ["Si", 0.5, 0.75, 0.1812], ["Si", 0.75, 0.5, 0.1812], ["Si", 0.125, 0.125, 0.1359], ["Si", 0.375, 0.375, 0.1359], ["Si", 0.125, 0.625, 0.1359], ["Si", 0.375, 0.875, 0.1359], ["Si", 0.625, 0.125, 0.1359], ["Si", 0.875, 0.375, 0.1359], ["Si", 0.625, 0.625, 0.1359], ["Si", 0.875, 0.875, 0.1359], ["Si", 0.0029, 0.9955, 0.0916], ["Si", 0.2494, 0.2533, 0.0912], ["Si", 0.9996, 0.5017, 0.0897], ["Si", 0.2512, 0.7478, 0.0892], ["Si", 0.5005, 0.0008, 0.0888], ["Si", 0.7491, 0.2508, 0.0891], ["Si", 0.5041, 0.4959, 0.0906], ["Si", 0.7425, 0.7585, 0.0914], ["Si", 0.1312, 0.381, 0.0444], ["Si", 0.3745, 0.1302, 0.0457], ["Si", 0.1242, 0.8722, 0.0439], ["Si", 0.3817, 0.6216, 0.0459], ["Si", 0.6257, 0.3743, 0.0415], ["Si", 0.8782, 0.1208, 0.0477], ["Si", 0.6253, 0.8809, 0.0408], ["Si", 0.8678, 0.6329, 0.0491], ["Si", 0.0257, 0.2257, 0.0064], ["Si", 0.23, 0.0237, 0.0025], ["Si", 0.9682, 0.7712, 0.0019], ["Si", 0.279, 0.484, 0.9979], ["Si", 0.4766, 0.2687, 0.9969], ["Si", 0.7765, 0.9898, 0.9968], ["Si", 0.5179, 0.7283, 0.9987], ["Si", 0.7311, 0.5316, 0.0016], ["O", 0.5619, 0.1166, 0.7423], ["Ti", 0.3666, 0.7346, 0.7177], ["Ti", 0.2269, 0.1607, 0.5623], ["O", 0.1257, 0.605, 0.464], ["Ti", 0.6194, 0.4364, 0.7729], ["Ti", 0.615, 0.1091, 0.9119], ["O", 0.7642, 0.3406, 0.7868], ["O", 0.8827, 0.4257, 0.7093], ["O", 0.0475, 0.6611, 0.8615], ["Ti", 0.9947, 0.0119, 0.7994], ["Ti", 0.941, 0.3747, 0.7658], ["O", 0.669, 0.7779, 0.8332], ["O", 0.0077, 0.6908, 0.9586], ["O", 0.2367, 0.7691, 0.5097], ["O", 0.2659, 0.517, 0.8421], ["O", 0.0869, 0.4765, 0.7695], ["O", 0.2353, 0.7511, 0.8081], ["O", 0.1744, 0.3278, 0.6085], ["O", 0.4452, 0.7739, 0.9554], ["Ti", 0.5384, 0.9392, 0.7413], ["Ti", 0.8605, 0.612, 0.7006], ["O", 0.985, 0.2282, 0.7515], ["Ti", 0.5408, 0.2348, 0.6959], ["Ti", 0.5341, 0.505, 0.6578], ["O", 0.3212, 0.5921, 0.7525], ["O", 0.6923, 0.8497, 0.7414], ["O", 0.0004, 0.0163, 0.5036], ["O", 0.4684, 0.6417, 0.6814], ["O", 0.7609, 0.9551, 0.6596], ["O", 0.0069, 0.9452, 0.6754], ["Ti", 0.1231, 0.4152, 0.8425], ["O", 0.3487, 0.9169, 0.7411], ["O", 0.7117, 0.243, 0.6842], ["O", 0.8864, 0.0126, 0.744], ["Ti", 0.1679, 0.5588, 0.7203], ["O", 0.4403, 0.3561, 0.6535], ["Ti", 0.907, 0.3928, 0.9251], ["O", 0.2636, 0.9721, 0.6634], ["O", 0.9566, 0.3655, 0.8296], ["O", 0.2299, 0.5559, 0.9546], ["Ti", 0.3738, 0.8753, 0.5417], ["O", 0.7525, 0.7405, 0.5718], ["O", 0.8526, 0.8756, 0.4603], ["O", 0.5441, 0.5672, 0.8017], ["Ti", 0.7457, 0.1138, 0.6378], ["O", 0.3369, 0.1631, 0.6095], ["O", 0.184, 0.2661, 0.8487], ["Ti", 0.8431, 0.631, 0.5261], ["O", 0.4308, 0.7299, 0.8621], ["O", 0.3753, 0.3778, 0.4638], ["O", 0.9337, 0.4173, 0.6152], ["O", 0.7348, 0.5808, 0.7502], ["O", 0.1324, 0.002, 0.8407], ["O", 0.7504, 0.2837, 0.5033], ["O", 0.5212, 0.3205, 0.7984], ["Ti", 0.6462, 0.7063, 0.7802], ["Ti", 0.1136, 0.7322, 0.5603], ["O", 0.8126, 0.492, 0.9585], ["Ti", 0.5304, 0.8662, 0.8506], ["O", 0.3481, 0.9482, 0.8667], ["O", 0.5281, 0.5416, 0.5989], ["O", 0.6143, 0.1143, 0.4677], ["O", 0.9789, 0.7245, 0.5233], ["Ti", 0.5097, 0.1604, 0.8119], ["Ti", 0.8096, 0.3654, 0.6565], ["O", 0.8175, 0.7358, 0.6609], ["O", 0.5633, 0.955, 0.9019], ["O", 0.2121, 0.4409, 0.68], ["Ti", 0.3398, 0.8591, 0.917], ["O", 0.2894, 0.9747, 0.9568], ["O", 0.9049, 0.1731, 0.6582], ["O", 0.2248, 0.8327, 0.5904], ["O", 0.6572, 0.1607, 0.8522], ["Ti", 0.4297, 0.0176, 0.6404], ["O", 0.155, 0.1807, 0.6872], ["Ti", 0.2693, 0.1107, 0.8435], ["O", 0.9753, 0.8568, 0.8127], ["Ti", 0.0881, 0.4699, 0.6286], ["Ti", 0.8088, 0.2479, 0.8386], ["O", 0.5333, 0.9807, 0.8061], ["Ti", 0.8275, 0.839, 0.6108], ["Ti", 0.5832, 0.6162, 0.55], ["O", 0.1263, 0.1258, 0.9886], ["O", 0.5602, 0.4031, 0.7177], ["O", 0.2215, 0.2505, 0.5094], ["O", 0.5021, 0.9114, 0.6826], ["O", 0.8989, 0.1139, 0.8342], ["O", 0.1232, 0.5836, 0.5863], ["O", 0.4752, 0.7357, 0.5451], ["O", 0.0948, 0.0649, 0.5938], ["O", 0.7929, 0.3115, 0.8945], ["O", 0.534, 0.5205, 0.5029], ["Ti", 0.1187, 0.8065, 0.8433], ["O", 0.7224, 0.6839, 0.4878], ["O", 0.1935, 0.7816, 0.9049], ["Ti", 0.2672, 0.0565, 0.7296], ["O", 0.4553, 0.9308, 0.4915], ["O", 0.49, 0.7682, 0.7672], ["O", 0.6255, 0.6285, 0.9849], ["O", 0.378, 0.1637, 0.6944], ["O", 0.8184, 0.0182, 0.5843], ["O", 0.8757, 0.8805, 0.9844], ["Ti", 0.9565, 0.0817, 0.557], ["Ti", 0.281, 0.2799, 0.6545], ["O", 0.1159, 0.0272, 0.7513], ["O", 0.7556, 0.5085, 0.5558], ["O", 0.3755, 0.3744, 0.9833], ["O", 0.5282, 0.2028, 0.9521], ["O", 0.9601, 0.2782, 0.962], ["O", 0.996, 0.8217, 0.6002], ["O", 0.026, 0.5773, 0.6789], ["O", 0.9153, 0.7358, 0.7352], ["O", 0.3288, 0.1271, 0.7872], ["O", 0.9595, 0.2408, 0.5484], ["O", 0.4233, 0.1646, 0.8638], ["Ti", 0.0056, 0.1137, 0.7028], ["O", 0.2149, 0.7166, 0.6964], ["Ti", 0.3604, 0.6322, 0.8166], ["Ti", 0.8469, 0.8773, 0.7115], ["Ti", 0.1283, 0.9273, 0.6319], ["O", 0.9281, 0.4902, 0.4983], ["O", 0.5697, 0.1239, 0.6437], ["O", 0.7486, 0.2722, 0.5997], ["O", 0.7123, 0.5005, 0.6578], ["Ti", 0.1107, 0.6286, 0.9177], ["O", 0.0566, 0.456, 0.9016], ["Ti", 0.8227, 0.3484, 0.5529], ["O", 0.4559, 0.94, 0.5904], ["O", 0.2787, 0.028, 0.5379], ["O", 0.7364, 0.0623, 0.9515]]}, "structure_after_r2scan": {"lattice_angstrom": [[10.88, 0.0, 0.0], [0.0, 10.88, 0.0], [0.0, 0.0, 30.029]], "sites_fractional": [["Si", 0.9698, 0.9711, 0.4518], ["Si", 0.2665, 0.272, 0.4555], ["Si", 0.0129, 0.5165, 0.4547], ["Si", 0.2238, 0.7207, 0.4544], ["Si", 0.5209, 0.0137, 0.4499], ["Si", 0.718, 0.2248, 0.453], ["Si", 0.4788, 0.4738, 0.4494], ["Si", 0.7647, 0.7671, 0.4454], ["Si", 0.1176, 0.3698, 0.4108], ["Si", 0.3693, 0.1232, 0.4107], ["Si", 0.1218, 0.8695, 0.41], ["Si", 0.3746, 0.6264, 0.4095], ["Si", 0.6227, 0.3696, 0.4063], ["Si", 0.8717, 0.1248, 0.4099], ["Si", 0.6216, 0.875, 0.4038], ["Si", 0.8786, 0.6233, 0.4057], ["Si", 0.9971, 0.2477, 0.3634], ["Si", 0.2477, 0.9974, 0.3642], ["Si", 0.0011, 0.7496, 0.3612], ["Si", 0.2462, 0.4981, 0.364], ["Si", 0.4947, 0.2451, 0.3622], ["Si", 0.7515, 0.0009, 0.3614], ["Si", 0.4961, 0.7473, 0.3617], ["Si", 0.7494, 0.4974, 0.3625], ["Si", 0.125, 0.125, 0.317], ["Si", 0.375, 0.375, 0.317], ["Si", 0.125, 0.625, 0.317], ["Si", 0.375, 0.875, 0.317], ["Si", 0.625, 0.125, 0.317], ["Si", 0.875, 0.375, 0.317], ["Si", 0.625, 0.625, 0.317], ["Si", 0.875, 0.875, 0.317], ["Si", 0.0, 0.0, 0.2717], ["Si", 0.25, 0.25, 0.2717], ["Si", 0.0, 0.5, 0.2717], ["Si", 0.25, 0.75, 0.2717], ["Si", 0.5, 0.0, 0.2717], ["Si", 0.75, 0.25, 0.2717], ["Si", 0.5, 0.5, 0.2717], ["Si", 0.75, 0.75, 0.2717], ["Si", 0.125, 0.375, 0.2264], ["Si", 0.375, 0.125, 0.2264], ["Si", 0.125, 0.875, 0.2264], ["Si", 0.375, 0.625, 0.2264], ["Si", 0.625, 0.375, 0.2264], ["Si", 0.875, 0.125, 0.2264], ["Si", 0.625, 0.875, 0.2264], ["Si", 0.875, 0.625, 0.2264], ["Si", 0.0, 0.25, 0.1812], ["Si", 0.25, 0.0, 0.1812], ["Si", 0.0, 0.75, 0.1812], ["Si", 0.25, 0.5, 0.1812], ["Si", 0.5, 0.25, 0.1812], ["Si", 0.75, 0.0, 0.1812], ["Si", 0.5, 0.75, 0.1812], ["Si", 0.75, 0.5, 0.1812], ["Si", 0.125, 0.125, 0.1359], ["Si", 0.375, 0.375, 0.1359], ["Si", 0.125, 0.625, 0.1359], ["Si", 0.375, 0.875, 0.1359], ["Si", 0.625, 0.125, 0.1359], ["Si", 0.875, 0.375, 0.1359], ["Si", 0.625, 0.625, 0.1359], ["Si", 0.875, 0.875, 0.1359], ["Si", 0.0013, 0.9985, 0.0913], ["Si", 0.2471, 0.2552, 0.0907], ["Si", 0.9997, 0.5014, 0.0897], ["Si", 0.2503, 0.7493, 0.0896], ["Si", 0.499, 0.0018, 0.0892], ["Si", 0.7487, 0.2515, 0.0893], ["Si", 0.5032, 0.4963, 0.0909], ["Si", 0.7417, 0.7584, 0.0918], ["Si", 0.1272, 0.381, 0.0424], ["Si", 0.3749, 0.133, 0.0459], ["Si", 0.1264, 0.8765, 0.044], ["Si", 0.3787, 0.6212, 0.0466], ["Si", 0.6254, 0.3751, 0.0418], ["Si", 0.8749, 0.1225, 0.0466], ["Si", 0.6214, 0.8793, 0.0415], ["Si", 0.868, 0.6331, 0.0496], ["Si", 0.0213, 0.225, 0.0039], ["Si", 0.2309, 0.0294, 0.0025], ["Si", 0.9678, 0.7762, 0.0049], ["Si", 0.2797, 0.4843, 0.9981], ["Si", 0.4767, 0.2706, 0.9973], ["Si", 0.7717, 0.9858, 0.9985], ["Si", 0.5157, 0.7255, 0.0001], ["Si", 0.7295, 0.5335, 0.0027], ["O", 0.5905, 0.1162, 0.7407], ["Ti", 0.4071, 0.7529, 0.7083], ["Ti", 0.2549, 0.1602, 0.5592], ["O", 0.1338, 0.6031, 0.4646], ["Ti", 0.6718, 0.4461, 0.7674], ["Ti", 0.6028, 0.0961, 0.913], ["O", 0.8258, 0.3747, 0.7855], ["O", 0.9106, 0.4393, 0.7], ["O", 0.0379, 0.6861, 0.8674], ["Ti", 0.0135, 0.0332, 0.7972], ["Ti", 0.9839, 0.3968, 0.7601], ["O", 0.6863, 0.778, 0.8329], ["O", 0.0155, 0.6971, 0.962], ["O", 0.2543, 0.7705, 0.5058], ["O", 0.2763, 0.5169, 0.8419], ["O", 0.0772, 0.5415, 0.7461], ["O", 0.2185, 0.7542, 0.8084], ["O", 0.204, 0.3245, 0.6023], ["O", 0.4386, 0.7684, 0.9565], ["Ti", 0.5749, 0.942, 0.7389], ["Ti", 0.9229, 0.6267, 0.7017], ["O", 0.0258, 0.2531, 0.7404], ["Ti", 0.5698, 0.2358, 0.6935], ["Ti", 0.5535, 0.5007, 0.6513], ["O", 0.3385, 0.615, 0.7482], ["O", 0.7298, 0.8616, 0.7425], ["O", 0.0173, 0.0134, 0.5012], ["O", 0.4975, 0.6404, 0.6777], ["O", 0.7914, 0.9636, 0.6591], ["O", 0.0364, 0.9533, 0.6716], ["Ti", 0.1622, 0.4001, 0.8594], ["O", 0.3751, 0.9242, 0.7423], ["O", 0.7399, 0.2496, 0.6799], ["O", 0.917, 0.0331, 0.7393], ["Ti", 0.1992, 0.5804, 0.7066], ["O", 0.4705, 0.3483, 0.6524], ["Ti", 0.9098, 0.4009, 0.9253], ["O", 0.2933, 0.9741, 0.6618], ["O", 0.0546, 0.385, 0.8171], ["O", 0.2358, 0.5596, 0.9542], ["Ti", 0.3962, 0.87, 0.5396], ["O", 0.7903, 0.7486, 0.5751], ["O", 0.857, 0.876, 0.4625], ["O", 0.5897, 0.5631, 0.7961], ["Ti", 0.7744, 0.1213, 0.634], ["O", 0.3668, 0.1608, 0.6076], ["O", 0.224, 0.2487, 0.8677], ["Ti", 0.8533, 0.6415, 0.5289], ["O", 0.4402, 0.7278, 0.8508], ["O", 0.3732, 0.3751, 0.4621], ["O", 0.9586, 0.4254, 0.6066], ["O", 0.7753, 0.5925, 0.7459], ["O", 0.142, 0.0167, 0.84], ["O", 0.7619, 0.2903, 0.4994], ["O", 0.6188, 0.2994, 0.8035], ["Ti", 0.6771, 0.7082, 0.7781], ["Ti", 0.1392, 0.7323, 0.5556], ["O", 0.809, 0.4917, 0.9589], ["Ti", 0.5448, 0.8577, 0.8486], ["O", 0.3534, 0.9476, 0.8632], ["O", 0.5245, 0.5284, 0.5935], ["O", 0.6193, 0.1177, 0.4677], ["O", 0.9969, 0.725, 0.523], ["Ti", 0.535, 0.1515, 0.8118], ["Ti", 0.8361, 0.374, 0.6502], ["O", 0.8549, 0.7429, 0.6638], ["O", 0.5506, 0.9339, 0.9043], ["O", 0.2394, 0.4455, 0.6719], ["Ti", 0.3542, 0.8719, 0.9186], ["O", 0.2988, 0.9871, 0.9562], ["O", 0.9344, 0.1819, 0.6531], ["O", 0.2522, 0.8339, 0.5864], ["O", 0.6807, 0.1347, 0.8591], ["Ti", 0.4554, 0.0185, 0.6376], ["O", 0.1873, 0.1821, 0.6811], ["Ti", 0.2935, 0.1054, 0.8451], ["O", 0.9746, 0.8827, 0.8141], ["Ti", 0.1171, 0.47, 0.6188], ["Ti", 0.7876, 0.2539, 0.8319], ["O", 0.5561, 0.9787, 0.8046], ["Ti", 0.864, 0.8478, 0.6125], ["Ti", 0.5886, 0.5976, 0.544], ["O", 0.1244, 0.1263, 0.9867], ["O", 0.5866, 0.3976, 0.7191], ["O", 0.2237, 0.2416, 0.5061], ["O", 0.5226, 0.8992, 0.6823], ["O", 0.9113, 0.1501, 0.8222], ["O", 0.1616, 0.579, 0.5766], ["O", 0.4947, 0.731, 0.5432], ["O", 0.1236, 0.0664, 0.5899], ["O", 0.8198, 0.3479, 0.8792], ["O", 0.5367, 0.5115, 0.4973], ["Ti", 0.1107, 0.8221, 0.8462], ["O", 0.7272, 0.6905, 0.4916], ["O", 0.2053, 0.7922, 0.9058], ["Ti", 0.2969, 0.0609, 0.7284], ["O", 0.4763, 0.9257, 0.4901], ["O", 0.527, 0.7701, 0.7602], ["O", 0.6241, 0.6288, 0.9846], ["O", 0.4062, 0.1657, 0.6936], ["O", 0.8477, 0.0195, 0.583], ["O", 0.8735, 0.8802, 0.985], ["Ti", 0.9818, 0.085, 0.5538], ["Ti", 0.3056, 0.2794, 0.6507], ["O", 0.1432, 0.0437, 0.7505], ["O", 0.7577, 0.5144, 0.5536], ["O", 0.3763, 0.3761, 0.9824], ["O", 0.5274, 0.2027, 0.9523], ["O", 0.9532, 0.2723, 0.9582], ["O", 0.029, 0.8237, 0.5988], ["O", 0.0634, 0.5972, 0.6633], ["O", 0.9664, 0.7593, 0.7345], ["O", 0.3601, 0.1395, 0.7888], ["O", 0.975, 0.2418, 0.5419], ["O", 0.4566, 0.1549, 0.8655], ["Ti", 0.0338, 0.1258, 0.6983], ["O", 0.2556, 0.7335, 0.6846], ["Ti", 0.3411, 0.6433, 0.8107], ["Ti", 0.8811, 0.8892, 0.7106], ["Ti", 0.159, 0.9287, 0.6287], ["O", 0.94, 0.4897, 0.5023], ["O", 0.5985, 0.119, 0.643], ["O", 0.7757, 0.2725, 0.5945], ["O", 0.722, 0.4925, 0.6481], ["Ti", 0.1184, 0.6452, 0.9207], ["O", 0.059, 0.4669, 0.9054], ["Ti", 0.8438, 0.3555, 0.546], ["O", 0.4806, 0.9377, 0.589], ["O", 0.309, 0.0285, 0.5353], ["O", 0.7239, 0.0518, 0.9527]]}, "definitions": "The barrier for holes is the channel's valence edge less the insulator's, and that for electrons is the insulator's conduction edge less the channel's. By our own rule, the glass's valence edge passes over one filled level for every 20 anions, which in oxides usually puts it 0.2 to 0.7 eV under the highest, and with nitrogen can put it further. Its conduction edge passes over up to as many empty levels that are spread over fewer than ten atoms.", "notes_on_the_results": {"why_null": "Most of this design's stacks have no gap, so charge can cross their interfaces and pin the line-up. The mean barriers are left null, as are those of each stack with no gap. The main method's barriers for holes are left null, as their mean misses the measurements on this pair by over 1 eV. So are any other method's that miss by as much, and any estimate that is made from them. Those for electrons share the same line-up and weren't compared, so they're doubtful too."}, "run_times": ["r²SCAN and HSE06 on the channel's crystal in our DFT code (8 atoms): 26 s on 16 vCPUs (Intel Xeon).", "melt, quench and vibrations of the glass with PET-MAD, 6 runs (105 atoms): 1,273 to 3,228 s each on 4 vCPUs (AMD EPYC, Intel Xeon).", "r²SCAN relaxation of the glass in our DFT code, 6 runs (105 atoms): 143 to 1,404 s each on 16 vCPUs (AMD EPYC, Intel Xeon).", "levels of the glass in our DFT code, once with HSE06 and twice with dielectric-dependent PBE0, 6 runs (105 atoms): 282 to 732 s each on 16 vCPUs (AMD EPYC).", "melt and quench of the insulator on the channel with PET-MAD, 10 runs (218 atoms): 821 to 1,758 s each on 16 vCPUs (AMD EPYC, Intel Xeon).", "r²SCAN relaxation of the stack in our DFT code, 10 runs (218 atoms): 138 to 265 s each on 16 vCPUs (AMD EPYC)."]}